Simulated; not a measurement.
{"formula": "SrCa7Mn6Ti2O23", "space_group": "P1", "property": "electric field gradients and quadrupole couplings", "method": {"name": "r²SCAN+U (U = 1.7 eV on Mn and 1.4 eV on Ti)", "program": "dft", "known_error": "In our tests on 74 crystals, none a known magnet or with a U, 83 quadrupole couplings lay typically 10% from the measured ones, but small ones can be far off, and in four salts with nearly degenerate d orbitals Fe's Mössbauer splittings were mostly 1.6 to 3 times too large."}, "notes": ["The gradients are those of the magnetic state, whose order, uneven filling of the orbitals or slight distortion can give a site a gradient or an asymmetry that the structure's symmetry forbids. An NQR line leaves out the hyperfine field of that order, which would split it.", "The remaining notes are on the crystal's structure and ground state.", "r²SCAN+U can choose the wrong magnetic order, or give one to a crystal that really has none."], "caution": "Some of these results are doubtful; see the notes after them.", "structure": {"cell": {"a": 7.531, "b": 7.554, "c": 7.613, "alpha": 89.93, "beta": 89.92, "gamma": 89.48}, "sites": [["Sr", "1a", 0.0026, 0.0011, 0.0015], ["Ca", "1a", 0.0203, 0.5184, 0.4859], ["Ca", "1a", 0.0238, 0.024, 0.4926], ["Ca", "1a", 0.5033, 0.4879, 0.0075], ["Ca", "1a", 0.5236, 1.0007, 0.002], ["Ca", "1a", 0.5351, 0.0331, 0.4978], ["Ca", "1a", 0.5596, 0.5092, 0.4986], ["Ca", "1a", 0.9913, 0.4773, 0.0048], ["Mn", "1a", 0.2677, 0.259, 0.2506], ["Mn", "1a", 0.2704, 0.7537, 0.2558], ["Mn", "1a", 0.7648, 0.2575, 0.2508], ["Mn", "1a", 0.7644, 0.7579, 0.2474], ["Mn", "1a", 0.7664, 0.2587, 0.7489], ["Mn", "1a", 0.7689, 0.7565, 0.7504], ["Ti", "1a", 0.2667, 0.2608, 0.7523], ["Ti", "1a", 0.2769, 0.7456, 0.7264], ["O", "1a", 0.0137, 0.2311, 0.7752], ["O", "1a", 0.0162, 0.2304, 0.2272], ["O", "1a", 0.0179, 0.7889, 0.2861], ["O", "1a", 0.0186, 0.7905, 0.7145], ["O", "1a", 0.2303, 0.5086, 0.2028], ["O", "1a", 0.2334, 0.2843, 0.5018], ["O", "1a", 0.2343, 0.5139, 0.8147], ["O", "1a", 0.2996, 1.0001, 0.737], ["O", "1a", 0.298, 0.0052, 0.2864], ["O", "1a", 0.3014, 0.2221, 0.0082], ["O", "1a", 0.3079, 0.6905, 0.5054], ["O", "1a", 0.5136, 0.7316, 0.1924], ["O", "1a", 0.5145, 0.2937, 0.2842], ["O", "1a", 0.5184, 0.2943, 0.7215], ["O", "1a", 0.5193, 0.7234, 0.7994], ["O", "1a", 0.7196, 0.7814, 0.4986], ["O", "1a", 0.73, 0.0079, 0.7772], ["O", "1a", 0.7326, 0.0084, 0.2233], ["O", "1a", 0.7398, 0.2854, 0.9996], ["O", "1a", 0.7884, 0.2259, 0.5002], ["O", "1a", 0.7952, 0.5083, 0.2791], ["O", "1a", 0.8045, 0.5081, 0.7132], ["O", "1a", 0.8145, 0.7301, 0.9986]], "relaxed_in": "r²SCAN+U (U = 1.7 eV on Mn and 1.4 eV on Ti)", "starting_structure": "a calculated one from the Alexandria database"}, "values": {"sites": null}, "ground_state": {"method": "r²SCAN+U", "program": "dft", "energy_above_hull_meV_per_atom": 41, "magnetic_order": "ferromagnetic", "kind_of_order_is_decided_in_this_method": false}, "notes_on_the_results": {"notes": ["The gradients are for atoms at rest. Vzz is the tensor's principal value of largest size, in 10²¹ V/m², and η its asymmetry. C_Q is the size of eQVzz/h, for ⁵⁵Mn, which has spin 5/2 and Q = +330 mb (Stone, IAEA, INDC(NDS)-0833, 2021). A site's number counts its element's sites in the structure's order. None is given as a value, since a gradient at Mn didn't settle.", "At Mn1, Vzz = −1.76 along a (towards a neighbouring O) and η = 0.59, so ⁵⁵Mn has C_Q = 14.1 MHz and its highest NQR line at 3.99 MHz.", "At Mn2, Vzz = +0.98 at 77° to its shortest bond (to O) and η = 0.76, so ⁵⁵Mn has C_Q = 7.82 MHz and its highest NQR line at 2.15 MHz. A coarser mesh of k-points changes it by 10%.", "The gradient at Mn3 didn't settle, since its Vzz of about −0.33 changes by 0.50 on a coarser mesh of k-points.", "The gradient at Mn4 didn't settle, since its Vzz of about −1.51 changes by 0.57 on a coarser mesh of k-points.", "The gradient at Mn5 didn't settle, since its Vzz of about −0.99 changes by 0.40 on a coarser mesh of k-points.", "The gradient at Mn6 didn't settle, since its Vzz of about +1.22 changes by 0.53 on a coarser mesh of k-points.", "By Löwdin's projections, Mn1's d orbitals hold 4.97 electrons, and dxy + dx²−y² − (dxz + dyz)/2 − dz² is −0.05, with z along the axis of Vzz; Mn2's d orbitals hold 5.08 electrons, and dxy + dx²−y² − (dxz + dyz)/2 − dz² is −0.23, with z along the axis of Vzz. These counts move charge from anions to cations, so they compare only between sites with like neighbours, and to about 0.03 electron. A positive imbalance makes Vzz more positive, but uneven p orbitals, which aren't counted, often outweigh it.", "Vzz at other sites: Sr +11.8, Ca1 +2.00 (with η = 0.94, so of unsure sign), Ca2 −2.38 (with η = 1.00, so of unsure sign), Ca3 −2.38, Ca4 +2.79, Ca5 −1.79, Ca6 −1.53, Ca7 −2.25, Ti1 −1.95 (with η = 0.90, so of unsure sign), Ti2 +6.85, O1 +6.54, O2 +10.9, O3 +9.54, O4 +6.72, O5 +10.00, O6 +6.11, O7 +3.15, O8 −2.83, O9 +9.38, O10 +7.50, O11 +2.70, O12 +9.66, O13 +10.6, O14 +6.18, O15 +6.73, O16 +10.9, O17 +10.7, O18 +10.6, O19 +10.8, O20 +10.9, O21 +10.4, O22 +10.6, O23 +11.1.", "At another element's site that isn't called unsure, a coarser mesh of k-points may change the gradient by up to a quarter, or by 0.04 × 10²¹ V/m² where it is small.", "The remaining notes are on the crystal's structure and ground state.", "The magnetic order is undecided, since the lowest states are too close to rank with confidence.", "The electrons with a U may settle in several states, and this is the lowest that a search found in this cell.", "The ground state's Fermi level lies about 0.7 eV above a gap of about 0.3 eV, with 1 electron between them for every 39 atoms.", "The crystal comes out as a metal with its U, which suits insulators: a U favours moments, and an order of charges or orbitals that would open a gap can be missed."]}, "run_times": {"this_property": ["r²SCAN+U single point with electric field gradients, 2 runs (39 atoms, spin-polarised): 6.5 min (128 k-points) and 18 min (250 k-points) on 16 vCPUs (Intel Xeon).", "r²SCAN+U single point (39 atoms, 200 k-points, spin-polarised): 14 min on 16 vCPUs (Intel Xeon).", "Together these used 10 vCPU-hours."]}}